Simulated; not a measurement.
{"formula": "Y2IrCu3Ge4", "space_group": "P-4m2", "property": "electric field gradients and quadrupole couplings", "method": {"name": "r²SCAN", "program": "dft", "known_error": "These runs use's own PAW data, which differ from the ground state's."}, "notes": ["The gradients are for atoms at rest. Vzz is the tensor's principal value of largest size. A coupling is the size of eQVzz/h, for the isotope's tabulated quadrupole moment Q (Stone, IAEA, INDC(NDS)-0833, 2021). A site's number counts its element's sites in the structure's order.", "Spin–orbit coupling is left out, which can move the gradients at and beside Ir. In our tests it moved some heavy elements' by next to nothing, and Bi's in Bi₂Se₃ by over half."], "values": {"sites": {"Y": {"Vzz_1e21_V_per_m2": -1.18, "asymmetry": 0.02}, "Ir": {"Vzz_1e21_V_per_m2": -17.4, "asymmetry": 0.0, "Vzz_axis": "along c", "isotope": "191Ir", "quadrupole_coupling_size_MHz": 344, "highest_NQR_line_MHz": 172}, "Cu1": {"Vzz_1e21_V_per_m2": 3.02, "asymmetry": 0.0, "isotope": "63Cu", "quadrupole_coupling_size_MHz": 16.1, "highest_NQR_line_MHz": 8.04}, "Cu2": {"Vzz_1e21_V_per_m2": 0.17, "asymmetry": 0.62, "isotope": "63Cu", "quadrupole_coupling_size_MHz": 0.898, "highest_NQR_line_MHz": 0.477}, "Ge1": {"Vzz_1e21_V_per_m2": -10.3, "asymmetry": 0.0, "isotope": "73Ge", "quadrupole_coupling_size_MHz": 48.8, "highest_NQR_line_MHz": 8.13}, "Ge2": {"Vzz_1e21_V_per_m2": -10.8, "asymmetry": 0.0, "isotope": "73Ge", "quadrupole_coupling_size_MHz": 51.1, "highest_NQR_line_MHz": 8.52}, "Ge3": {"Vzz_1e21_V_per_m2": 4.38, "asymmetry": 0.66, "isotope": "73Ge", "quadrupole_coupling_size_MHz": 20.8, "highest_NQR_line_MHz": 3.33}}}, "structure": {"cell": {"a": 4.112, "c": 10.046}, "sites": [["Y", "2g", 0, 0.5, 0.2512], ["Ir", "1a", 0, 0, 0], ["Cu", "1b", 0.5, 0.5, 0], ["Cu", "2g", 0, 0.5, 0.6315], ["Ge", "1c", 0.5, 0.5, 0.5], ["Ge", "1d", 0, 0, 0.5], ["Ge", "2g", 0, 0.5, 0.8649]], "relaxed_in": "r²SCAN", "starting_structure": "a calculated one from the Alexandria database"}, "ground_state": {"method": "r²SCAN", "program": "dft", "energy_above_hull_meV_per_atom": 75, "magnetic_order": "none"}, "notes_on_the_results": {"notes": ["By Löwdin's projections in the DFT code, Ir's d orbitals hold 8.15 electrons, and dxy + dx²−y² − (dxz + dyz)/2 − dz² is −0.06, with z along the axis of Vzz. These counts move charge from anions to cations, so they compare only between sites with like neighbours, and to about 0.03 electron. A positive imbalance makes Vzz more positive, but uneven p orbitals, which aren't counted, often outweigh it.", "The gradient at Ir is less sure than the known error says.", "At Y, Cu1, Cu2, Ge1, Ge2 and Ge3, a coarser mesh of k-points may change the gradient by up to a quarter, or by 0.04 × 10²¹ V/m² where it is small."]}, "run_times": {"this_property": ["r²SCAN single point with electric field gradients (10 atoms, 2,312 k-points): 2.9 min on 4 vCPUs (Intel Xeon).", "r²SCAN single point with electric field gradients on a coarser k-mesh as a check (10 atoms, 1,152 k-points): 2.1 min on 4 vCPUs (Intel Xeon).", "r²SCAN single point (10 atoms, 576 k-points): 69 s on 4 vCPUs (AMD EPYC).", "Together these used 25 vCPU-minutes."]}}